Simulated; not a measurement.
{"formula": "C6H15NO4", "space_group": "P-3", "property": "band gap", "method": {"name": "HSE06, without phonons or spin–orbit coupling, but for the values that name the coupling", "program": "dft", "known_error": "In our tests on crystals of molecules or rare-gas atoms, HSE06's gap was 2 to 4.6 eV narrower than our G₀W₀'s and 3.8 narrower than one measured band gap, though 0.3 above one edge of absorption."}, "notes": ["HSE06's band edges were sought on its k-mesh, at points where the ground state's bands lie at or near their edges, and where its own levels pointed to a narrower gap. So a place that symmetry doesn't fix is usually taken from those bands, and is only rough.", "Coordinates of k are in the reciprocal axes of the conventional cell."], "values": {"band_gap_eV": 7.27, "gap_type": "indirect", "valence_top_at": "A", "conduction_bottom_at": "Γ", "least_direct_gap_eV": 7.39, "least_direct_gap_at": "near k = (0, 0, 0.11)", "band_gap_with_spin_orbit_eV": 7.26}, "structure": {"cell": {"a": 8.126, "c": 6.532}, "sites": [["C", "6g", 0.0556, 0.3281, 0.2328], ["C", "6g", 0.1352, 0.5396, 0.2698], ["H", "6g", 0.0464, 0.5864, 0.1934], ["H", "6g", 0.0797, 0.3018, 0.0738], ["H", "6g", 0.1217, 0.2709, 0.3338], ["H", "6g", 0.1397, 0.5695, 0.4331], ["H", "6g", 0.2049, 0.732, 0.825], ["O", "2d", "1/3", "2/3", 0.9775], ["O", "6g", 0.1412, 0.7677, 0.7199], ["N", "2d", "1/3", "2/3", 0.1906]], "relaxed_in": "r²SCAN+rVV10", "starting_structure": "a measured one from the Crystallography Open Database"}, "ground_state": {"method": "r²SCAN+rVV10", "program": "dft", "energy_above_hull_meV_per_atom": 236, "band_gap_eV": 5.94, "magnetic_order": "none"}, "notes_on_the_results": {"notes": ["The gap with spin–orbit coupling is HSE06's, less the 0.01 eV that the coupling takes from the gap in r²SCAN on this structure.", "The remaining notes are on the crystal's structure and ground state.", "Its volume ends 6% smaller than in the measured structure from which it began. The calculation leaves out thermal and zero-point expansion.", "Another structure of this formula, a measured one (COD 7205614) in space group C2, made of separate C₆H₁₃O₂N and H₂O₂ groups, lies 43 meV per atom below the crystal."]}, "run_times": {"this_property": ["HSE06 single point with band energies (52 atoms, 18 k-points, bands at 4 k-points): 32 s on 16 vCPUs (Intel Xeon).", "r²SCAN single point, 2 runs (52 atoms): 8 s (36 k-points) and 15 s (150 k-points) on 16 vCPUs (Intel Xeon).", "r²SCAN single point with band energies, 2 runs (52 atoms, 36 k-points): 12 s (bands at 26 k-points) and 13 s (bands at 59 k-points) on 16 vCPUs (Intel Xeon).", "r²SCAN+SOC single point with band energies (52 atoms, 36 k-points, with a search for the band edges over many further k-points): 24 s on 16 vCPUs (Intel Xeon).", "Together these used 28 vCPU-minutes.", "Of these, the runs added for a study of the band edges with spin–orbit coupling (methods run: r²SCAN, r²SCAN+SOC) used 19 vCPU-minutes.", "A calculation may also rest on runs that weren't added for it."]}}